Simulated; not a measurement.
{"formula": "LaTaON2", "space_group": "Fmmm", "property": "relaxed structure and formation energy", "method": {"name": "r²SCAN", "program": "dft", "known_error": "On compounds other than oxides and halides in our tests, it missed measured formation enthalpies by 0.06 eV per atom and volumes by 1.6% on average. Its competing phases and elements may have used one too. Put on one zero, their energies agreed within 0.13 meV per atom in nine of ten, but about one magnetic run in fifty ended in another state."}, "notes": ["A learned potential took the relaxation's first steps, and DFT finished it. No distortion of lower symmetry was looked for, except any that an order of spins or orbitals brings, so the crystal may be unstable against one.", "The values with spin–orbit coupling rest on a further run, with no atom moved. All the others leave it out.", "The hull is built from a list of measured and predicted phases of these elements, in the same method. Most of those were relaxed by a learned potential and then loosely by DFT, which in a few left the potential's cell as it was.", "In our tests the cohesive energies of 22 transition metals missed by 0.4 eV per atom on average, and a compound carries its elements' errors in proportion.", "A label such as N1 counts that element's sites, in the structure's order.", "The formation energy is relative to double hcp La, bcc Ta, O₂ molecules and N₂ molecules."], "values": {"formation_energy_eV_per_atom": -2.201, "energy_above_hull_meV_per_atom": 50, "cohesive_energy_eV_per_atom": 7.06, "band_gap_eV": 0.99, "gap_is_direct": false, "least_direct_gap_eV": 1.09, "density_g_per_cm3": 9.2, "volume_Å3_per_atom": 13.13, "magnetic_order": "none", "formation_energy_with_spin_orbit_eV_per_atom": -2.198, "band_gap_with_spin_orbit_eV": 0.99, "least_direct_gap_with_spin_orbit_eV": 1.04, "dimensions_of_bonding": 3, "is_polar": false, "nearest_neighbours_Å": {"Ta–O": 2.04, "Ta–N": 2.06, "La–N": 2.53}, "neighbours": {"La": "8 N (2 at 2.53, 4 at 2.82 and 2 at 3.23 Å) and 4 O (2 at 2.60 and 2 at 3.22 Å) [distorted LaN₈O₄ cuboctahedron]", "Ta": "2 O at 2.04 Å and 4 N (2 at 2.06 and 2 at 2.07 Å) [TaO₂N₄ octahedron]", "O": "2 Ta at 2.04 Å (152° apart) and 4 La (2 at 2.60 and 2 at 3.22 Å)", "N1": "2 Ta at 2.07 Å (180° apart) and 4 La at 2.82 Å", "N2": "2 Ta at 2.06 Å (153° apart) and 4 La (2 at 2.53 and 2 at 3.23 Å)"}, "shortest_distances_of_other_pairs_Å": {"La–Ta": 3.48, "Ta–Ta": 3.96, "La–La": 3.96}, "lowest_mixture_of_other_formulas": [{"formula": "La2TaON3", "space_group": "I4mm", "share_of_atoms": 0.509, "formation_energy_eV_per_atom": -2.111, "structure_is_from": "our own calculations"}, {"formula": "Ta3N5", "space_group": "Cmcm", "share_of_atoms": 0.291, "formation_energy_eV_per_atom": -1.274, "structure_is_from": "the Materials Project"}, {"formula": "La3TaO7", "space_group": "Cmcm", "share_of_atoms": 0.2, "formation_energy_eV_per_atom": -3.646, "structure_is_from": "the Materials Project"}], "energy_above_that_mixture_meV_per_atom": -26}, "measured": ["Measured on LaTaN2O (alloy, Imma): band gap 2.0 eV (optical measurement).", "Measured on LaTaON2 (phase not stated): optical gap 2.0 eV (powder, diffuse reflectance onset)."], "structure": {"cell": {"a": 7.911, "b": 8.031, "c": 8.268}, "sites": [["La", "8i", 0, 0, 0.2459], ["Ta", "8e", 0.25, 0.25, 0], ["O", "8h", 0, 0.3103, 0], ["N", "8f", 0.25, 0.25, 0.25], ["N", "8g", 0.1901, 0, 0]], "relaxed_in": "r²SCAN", "before_relaxation": {"source": "a calculated one from the Materials Project", "space_group": "C2/m", "cell": {"a": 7.967, "b": 8.071, "c": 5.735, "beta": 133.64}, "sites": [["La", "4i", 0.2504, 0, 0.4931], ["Ta", "4e", 0.25, 0.25, 0], ["O", "4g", 0, 0.3109, 0], ["N", "4h", 0, 0.2688, 0.5], ["N", "4i", 0.1745, 0, 0.9685]]}}, "notes_on_the_results": {"notes": ["The crystal's relaxation began in space group C2/m with 10 atoms in the primitive cell, and ended within 0.03 Å of the higher symmetry of space group Fmmm.", "Through its 4 O and 8 N, La shares faces with 6 La and 8 Ta, and corners with 12 La. Through its 2 O and 4 N, Ta shares faces with 8 La, and corners with 6 Ta (Ta–O/N–Ta 152 to 180°).", "The crystal lies 50 meV per atom above another structure of this formula, one from OQMD in space group P1. That structure has a formation energy of −2.250 eV per atom and 13.3 Å³ per atom, and is listed with 40 atoms in its primitive cell. On its own mesh of k-points, that structure's gap is 1.7 eV in r²SCAN.", "No moments survive from a start with parallel spins.", "The band gap is indirect, from Γ to the zone-boundary point k = (0, 1, 0). The least direct gap lies at the zone-boundary point k = (1, 0, 0). Here k is in the reciprocal axes of the conventional cell.", "At its size, the gap in r²SCAN is typically 20 to 40% too narrow, by our tests, and can be under half the real one."]}, "run_times": {"relaxation_and_ground_state": ["r²SCAN single point, 2 runs (10 atoms): 5 s (48 k-points) and 6 s (4×4×4 k-mesh, spin-polarised) on 4 vCPUs.", "r²SCAN relaxation, 3 runs (10 atoms): from 12 s (300 k-points, 2 steps) to 23 s (5×5×5 k-mesh, 4 steps) on 4 vCPUs, summing to 53 s.", "r²SCAN single point with band energies, 2 runs (10 atoms, 4×4×4 k-mesh): 9 s (bands at 144 k-points) and 9 s (bands at 26 k-points) on 4 vCPUs.", "r²SCAN+SOC single point with band energies (10 atoms, 48 k-points, bands at 11 k-points): 8 s on 16 vCPUs (AMD EPYC).", "Together these used 7.6 vCPU-minutes."]}}